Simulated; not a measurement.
{"formula": "PtZn5", "space_group": "C2/m", "property": "electric field gradients and quadrupole couplings", "method": {"name": "r²SCAN", "program": "dft", "known_error": "These runs use's own PAW data, which differ from the ground state's."}, "notes": ["The gradients are for atoms at rest. Vzz is the tensor's principal value of largest size. A coupling is the size of eQVzz/h, for the isotope's tabulated quadrupole moment Q (Stone, IAEA, INDC(NDS)-0833, 2021). A site's number counts its element's sites in the structure's order.", "Spin–orbit coupling is left out, which can move the gradients at and beside Pt. In our tests it moved some heavy elements' by next to nothing, and Bi's in Bi₂Se₃ by over half.", "We haven't compared a gradient at Pt with measurement, so the known error doesn't cover it."], "caution": "Some of these results are doubtful; see the notes after them.", "structure": {"cell": {"a": 4.657, "b": 8.172, "c": 4.66, "beta": 109.1}, "sites": [["Pt", "2a", 0, 0, 0], ["Zn", "2d", 0, 0.5, 0.5], ["Zn", "4g", 0, 0.3327, 0], ["Zn", "4h", 0, 0.1659, 0.5]], "relaxed_in": "r²SCAN", "starting_structure": "a calculated one from the Alexandria database"}, "values": {"sites": {"Pt": {"Vzz_1e21_V_per_m2": 2.17, "asymmetry": 0.62, "Vzz_axis": "towards a neighbouring Zn"}, "Zn1": {"Vzz_1e21_V_per_m2": -4.22, "asymmetry": 0.85, "isotope": "67Zn", "quadrupole_coupling_size_MHz": 12.5, "highest_NQR_line_MHz": 3.38}, "Zn2": {"Vzz_1e21_V_per_m2": 3.25, "asymmetry": 0.09, "isotope": "67Zn", "quadrupole_coupling_size_MHz": 9.59, "highest_NQR_line_MHz": 2.87}, "Zn3": {"Vzz_1e21_V_per_m2": -2.65, "asymmetry": 0.32, "isotope": "67Zn", "quadrupole_coupling_size_MHz": 7.83, "highest_NQR_line_MHz": 2.3}}}, "ground_state": {"method": "r²SCAN", "program": "dft", "energy_above_hull_meV_per_atom": 54, "magnetic_order": "none"}, "notes_on_the_results": {"notes": ["At Pt, a coarser mesh of k-points changes the gradient by 7%.", "By Löwdin's projections in the DFT code, Pt's d orbitals hold 9.37 electrons, and dxy + dx²−y² − (dxz + dyz)/2 − dz² is −0.01, with z along the axis of Vzz. These counts move charge from anions to cations, so they compare only between sites with like neighbours, and to about 0.03 electron. A positive imbalance makes Vzz more positive, but uneven p orbitals, which aren't counted, often outweigh it.", "The gradient at Pt is what is left of large parts that cancel.", "At Zn1, Zn2 and Zn3, a coarser mesh of k-points may change the gradient by up to a quarter, or by 0.04 × 10²¹ V/m² where it is small.", "Where the asymmetry is near 1, Vzz's sign and axis say little.", "The remaining notes are on the crystal's structure and ground state.", "Another structure of this formula, one from Alexandria in space group P-62m, lies 22 meV per atom below the crystal."]}, "run_times": {"this_property": ["r²SCAN single point with electric field gradients (6 atoms, 4,500 k-points): 1.7 min on 4 vCPUs (Intel Xeon).", "r²SCAN single point with electric field gradients on a coarser k-mesh as a check (6 atoms, 2,304 k-points): 48 s on 4 vCPUs (Intel Xeon).", "r²SCAN single point (6 atoms, 972 k-points): 66 s on 4 vCPUs (Intel Xeon).", "Together these used 14 vCPU-minutes."]}}